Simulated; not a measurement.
{"formula": "La3MnWO6S3", "space_group": "P6_3/m", "property": "refractive index and optical absorption", "method": {"name": "r²SCAN by independent particles, moved to HSE06's gap, without excitons, local fields, phonons or spin–orbit coupling", "program": "dft", "known_error": "We have no test on magnets, and in our tests on 54 other crystals with direct gaps over 1.2 eV, it missed the refractive index measured below the gap by 3% on average."}, "notes": ["HSE06 can hold up moments and open a false gap in a compound that is really a metal, as many with one d electron or a mixed valence are.", "The onsets share the error of HSE06's gap. In our tests on 44 magnetic insulators of 3d metals, HSE06 missed the measured gap, mostly an edge of absorption, by 0.7 eV on average, and was usually too wide.", "The remaining notes are on the crystal's structure and ground state.", "r²SCAN can choose the wrong magnetic order, or give one to a crystal that really has none."], "caution": "Some of these results are doubtful; see the notes after them.", "values": {"refractive_index_at_long_wavelengths": 2.87, "electronic_permittivity": 8.27, "refractive_index_at_589_nm": 2.84, "refractive_index_at_589_nm_by_polarisation": {"across c": 2.58, "along c": 3.28}, "birefringence_at_long_wavelengths": 0.84, "birefringence_at_589_nm": 0.724, "abbe_number": null, "onset_of_direct_absorption_at_1_per_μm_eV": 0.82, "onset_above_band_gap_eV": 0.02, "onset_of_direct_absorption_at_10_per_μm_eV": 0.85, "direct_absorption_at_589_nm_per_μm": 10, "efficiency_of_an_ideal_solar_cell_0.5_μm_thick_by_direct_absorption_percent": 13.9}, "structure": {"cell": {"a": 9.466, "c": 5.554}, "sites": [["La", "6h", 0.4081, 0.0888, 0.25], ["Mn", "2b", 0, 0, 0], ["W", "2c", "1/3", "2/3", 0.25], ["O", "12i", 0.1631, 0.5288, 0.0267], ["S", "6h", 0.0447, 0.8179, 0.25]], "relaxed_in": "r²SCAN", "starting_structure": "a calculated one from the Alexandria database"}, "ground_state": {"method": "r²SCAN", "program": "dft", "energy_above_hull_meV_per_atom": 0, "magnetic_order": "antiferromagnetic"}, "notes_on_the_results": {"notes": ["Every transition is moved up by 0.40 eV, which makes the least direct gap 0.82 eV, as in HSE06. The band gap in HSE06 is 0.80 eV, and without phonons nothing is absorbed between the two.", "The transition across r²SCAN's least direct gap is weak: its Kane energy 2|p|²/m is 0.06 eV, as a mean over polarisations (0.00 across c and 0.19 along c). No transition at that point up to 3.0 eV higher has a mean Kane energy of 1 eV. But absorption is strong just above that gap, so the transition across the least direct gap doesn't describe the edge.", "The polarisations' onsets lie close together: their spread, from where one reaches 1 per μm to where all do, is 0.03 eV.", "Up to 8 eV, the mean ε₂, smoothed by 0.1 eV, has 6 peaks, of which the lowest in energy and the most prominent are 8.3 at 0.9 eV, 2.5 at 2.2 eV, 5.6 at 4.6 eV and 7.0 at 6.4 eV.", "Light of 589 nm lies above the direct gap, so the index there is the real part of a complex one, which we haven't tested and which can change fast with the wavelength. The mean index doesn't rise from 656 nm to 486, where it is 2.78 and 2.56, so it has no Abbe number.", "Sunlight (AM1.5G) offers 54.8 mA/cm² above the band gap of 0.80 eV, of which a film 500 nm thick on a mirror, with no reflection at its front, absorbs 30.3. With only the radiative loss of a perfect absorber with that gap, a film's efficiency would be 13.9%.", "In a magnet one shift for all transitions is crude, and those within an ion's own shell, which colour many such crystals, are missing. Its magnetic order, with its orbitals, has less symmetry than the given structure, and so adds to any difference between polarisations. Domains, or warmth, would average that part out. If p, d or f levels of W form a band edge, spin–orbit coupling mixes them, which can brighten a weak or forbidden transition, though not one that parity forbids. r²SCAN misplaces the f levels of La, so the transitions from or to them are unreliable.", "The order of its spins splits polarisations that the given structure makes alike, so the spread of the onsets is unsure, and the birefringence may owe something to that order.", "The remaining notes are on the crystal's structure and ground state.", "Without a U, the gap in r²SCAN of a compound with moments on an open d shell can be several times too narrow."]}, "run_times": {"this_property": ["HSE06 single point with band energies, 2 runs (56 atoms, 6 k-points, bands at 5 k-points, spin-polarised): 4.5 to 4.9 min each on 32 vCPUs (AMD EPYC).", "PBEsol+U single point, 6 runs (56 atoms, 4 k-points, spin-polarised): 32 to 47 s each on 4 vCPUs (AMD EPYC), summing to 4.2 min.", "PBEsol+U search for the lowest filling of the orbitals (56 atoms, 4 k-points, spin-polarised, light settings): 3.7 min on 4 vCPUs (AMD EPYC).", "r²SCAN single point with independent-particle optics (56 atoms, 180 k-points, 594 bands, k·p interpolation between the k-points, spin-polarised): 13 min on 32 vCPUs (AMD EPYC).", "r²SCAN single point with independent-particle optics (56 atoms, 180 k-points, 1 k-point for the optics, 249 empty bands, spin-polarised): 19 min on 32 vCPUs (AMD EPYC).", "Together these used 23 vCPU-hours."]}}